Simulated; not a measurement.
{"formula": "La2Ni2In3", "space_group": "C2/m", "property": "plasma frequency and Fermi velocity", "method": {"name": "r²SCAN", "program": "The DFT code and BoltzTraP2 26.3.1", "known_error": "In our tests on 28 metals, its plasma frequencies missed the measured ones by 13% in the median and were mostly too high, most of all in the magnets Fe and FeSn, at 1.7 and 2.6 times the measured."}, "notes": ["BoltzTraP2 interpolated the bands from 947 irreducible k-points. The sums over the Fermi surface are at 300 K, without spin–orbit coupling. The plasma frequency is Drude's, unscreened. All electrons are taken to have one mean free path λ, which isn't calculated. Correlations that make electrons heavier are left out."], "values": {"plasma_frequency_eV": 3.4, "rms_fermi_velocity_1e5_m_per_s": 3.81, "resistivity_times_mean_free_path_1e-16_ohm_m2": 17.1, "lowest_plasma_frequency_eV": 3.14, "highest_plasma_frequency_eV": 3.78, "resistivity_times_mean_free_path_along_best_axis_1e-16_ohm_m2": 13.6, "resistivity_times_mean_free_path_along_worst_axis_1e-16_ohm_m2": 20.3}, "structure": {"cell": {"a": 10.734, "b": 4.374, "c": 7.507, "beta": 116.44}, "sites": [["La", "4i", 0.3577, 0, 0.2103], ["Ni", "4i", 0.3601, 0, 0.7954], ["In", "2a", 0, 0, 0], ["In", "4i", 0.1379, 0, 0.4443]], "relaxed_in": "r²SCAN", "starting_structure": "a calculated one from the Alexandria database"}, "ground_state": {"method": "r²SCAN", "program": "dft", "energy_above_hull_meV_per_atom": 74, "magnetic_order": "none"}, "notes_on_the_results": {"notes": ["The plasma frequency is 3.78 eV along c, 3.24 along b and 3.14 normal to the bc plane, with a root mean square of 3.40. On their own k-mesh, these sums have 0.68 states per eV and atom at the Fermi level.", "The resistivity times λ is 13.6 × 10⁻¹⁶ Ω m² at 7° from c, 19.0 along b and 20.3 at 7° from the normal to the bc plane, with a harmonic mean of 17.1."]}, "run_times": {"this_property": ["r²SCAN single point with band energies, 5 runs (7 atoms, 288 k-points): from 10 s (bands at 128 k-points) to 20 s (bands at 947 k-points) on 16 vCPUs (AMD EPYC), summing to 69 s.", "BoltzTraP2, band interpolation and Boltzmann transport, 3 runs (7 atoms): from 3 s (5 bands, 128 irreducible k-points) to 6 s (6 bands, 947 irreducible k-points) on 4 vCPUs (AMD EPYC), summing to 13 s.", "Together these used 19 vCPU-minutes."]}}